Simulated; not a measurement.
{"series": "Core levels after a step on hydroxylated monoclinic ZrO₂(-111), with 4.5 bridging OH per nm²: M(NMe₂)₄ binds at O–H and loses NMe₂ as HNMe₂", "what_changes": "the central atom M", "about": "These values are gathered from the members' own records, and the series may have further members that aren't given here. A pair of members is compared in the methods that have both. The methods disagree on it if two put it in opposite orders, each by more than any stated margin, and it's otherwise too close to tell if one is within that margin. Signs are counted likewise. A percentage is null where the mean size is within the margin. Agreement between methods doesn't show that they're right.", "quantities": [{"quantity": "N 1s binding energy from the clean face's vacuum level, in eV", "methods_and_checks": ["Plane-wave PAW DFT in VASP 6.6.1, as the difference of total energies with and without a core hole, corrected on a surface for the hole's periodic images. Each functional takes the same structure, which r²SCAN+rVV10 in our DFT code relaxed, mostly from a learned potential's proposal. Each element's binding energies are tied to one measured line, so the functionals' agreement on their size shows little, and it's their changes between members that test them. The runs have a frozen core, and on our test molecules r²SCAN's 2p shifts of Al, Si, P and S were on average 6 to 7% larger than all-electron PySCF's, by up to 0.6 eV, and some metals' were off by as large a share or more. A small shift whose initial- and final-state parts nearly cancel can be off by a larger one. A member with unlike atoms of an element gives the sort that its note names. Unless the quantity names an element, that atom can be of another element from one member to the next, as the one that binds comes first. Outside metals each face has its own zero, its vacuum level, so a change of binding energy between faces includes that of their potentials, and spectra wouldn't show it as it stands. Members can differ in their site and coverage, and their own records have the known errors."], "members": [{"member": "Hf", "note": "1s of N in C6H18HfN3, bonded to 2 C and Hf, and to Zr of the surface; its sort is unchecked against measurements", "r²SCAN": 402.66, "HSE06": 402.75, "PBEsol": 402.83}, {"member": "Ti", "note": "1s of N in C6H18N3Ti, bonded to 2 C and Ti, and to Zr of the surface; its sort is unchecked against measurements", "r²SCAN": 402.55, "HSE06": 402.64, "PBEsol": 402.73}, {"member": "Zr", "note": "1s of N in C6H18N3Zr, bonded to 2 C and Zr, and to Zr of the surface; its sort is unchecked against measurements", "r²SCAN": 402.61, "HSE06": 402.7, "PBEsol": 402.78}], "agreement": {"margin": 0.1, "all methods": {"on_each_member's_sign": {"agree": 3, "disagree": 0}, "on_each_pair's_order": {"agree": 0, "disagree": 0, "too_close_to_tell": 3}}, "HSE06 against r²SCAN": {"on_each_member's_sign": {"agree": 3, "disagree": 0}, "on_each_pair's_order": {"agree": 1, "disagree": 0, "too_close_to_tell": 2}, "mean_difference": 0.09, "mean_absolute_difference_as_percent_of_the_mean_size": 0.0, "mean_absolute_difference_in_changes_between_members_as_percent_of_their_mean_size": null}, "PBEsol against r²SCAN": {"on_each_member's_sign": {"agree": 3, "disagree": 0}, "on_each_pair's_order": {"agree": 0, "disagree": 0, "too_close_to_tell": 3}, "mean_difference": 0.173, "mean_absolute_difference_as_percent_of_the_mean_size": 0.0, "mean_absolute_difference_in_changes_between_members_as_percent_of_their_mean_size": null}}}, {"quantity": "C 1s binding energy from the clean face's vacuum level, in eV", "methods_and_checks": ["Plane-wave PAW DFT in VASP 6.6.1, as the difference of total energies with and without a core hole, corrected on a surface for the hole's periodic images. Each functional takes the same structure, which r²SCAN+rVV10 in our DFT code relaxed, mostly from a learned potential's proposal. Each element's binding energies are tied to one measured line, so the functionals' agreement on their size shows little, and it's their changes between members that test them. The runs have a frozen core, and on our test molecules r²SCAN's 2p shifts of Al, Si, P and S were on average 6 to 7% larger than all-electron PySCF's, by up to 0.6 eV, and some metals' were off by as large a share or more. A small shift whose initial- and final-state parts nearly cancel can be off by a larger one. A member with unlike atoms of an element gives the sort that its note names. Unless the quantity names an element, that atom can be of another element from one member to the next, as the one that binds comes first. Outside metals each face has its own zero, its vacuum level, so a change of binding energy between faces includes that of their potentials, and spectra wouldn't show it as it stands. Members can differ in their site and coverage, and their own records have the known errors."], "members": [{"member": "Hf", "note": "1s of C in C6H18HfN3, bonded to 3 H and N; its sort is unchecked against measurements", "r²SCAN": 290.08, "HSE06": 290.11, "PBEsol": 290.03}, {"member": "Ti", "note": "1s of C in C6H18N3Ti, bonded to 3 H and N; its sort is unchecked against measurements", "r²SCAN": 289.99, "HSE06": 290.01, "PBEsol": 289.95}, {"member": "Zr", "note": "1s of C in C6H18N3Zr, bonded to 3 H and N; its sort is unchecked against measurements", "r²SCAN": 290.1, "HSE06": 290.13, "PBEsol": 290.05}], "agreement": {"margin": 0.1, "all methods": {"on_each_member's_sign": {"agree": 3, "disagree": 0}, "on_each_pair's_order": {"agree": 0, "disagree": 0, "too_close_to_tell": 3}}, "HSE06 against r²SCAN": {"on_each_member's_sign": {"agree": 3, "disagree": 0}, "on_each_pair's_order": {"agree": 1, "disagree": 0, "too_close_to_tell": 2}, "mean_difference": 0.0267, "mean_absolute_difference_as_percent_of_the_mean_size": 0.0, "mean_absolute_difference_in_changes_between_members_as_percent_of_their_mean_size": null}, "PBEsol against r²SCAN": {"on_each_member's_sign": {"agree": 3, "disagree": 0}, "on_each_pair's_order": {"agree": 0, "disagree": 0, "too_close_to_tell": 3}, "mean_difference": -0.0467, "mean_absolute_difference_as_percent_of_the_mean_size": 0.0, "mean_absolute_difference_in_changes_between_members_as_percent_of_their_mean_size": null}}}, {"quantity": "shift from the substrate's own line, of a surface atom that the species has changed, in eV", "methods_and_checks": ["Plane-wave PAW DFT in VASP 6.6.1, as the difference of total energies with and without a core hole, corrected on a surface for the hole's periodic images. Each functional takes the same structure, which r²SCAN+rVV10 in our DFT code relaxed, mostly from a learned potential's proposal. Each element's binding energies are tied to one measured line, so the functionals' agreement on their size shows little, and it's their changes between members that test them. The runs have a frozen core, and on our test molecules r²SCAN's 2p shifts of Al, Si, P and S were on average 6 to 7% larger than all-electron PySCF's, by up to 0.6 eV, and some metals' were off by as large a share or more. A small shift whose initial- and final-state parts nearly cancel can be off by a larger one. A member with unlike atoms of an element gives the sort that its note names. Unless the quantity names an element, that atom can be of another element from one member to the next, as the one that binds comes first. Outside metals each face has its own zero, its vacuum level, so a change of binding energy between faces includes that of their potentials, and spectra wouldn't show it as it stands. Members can differ in their site and coverage, and their own records have the known errors."], "members": [{"member": "Hf", "note": "3d5/2 of surface Zr bonded to 6 O, and to N of the species; its sort is unchecked against measurements", "r²SCAN": -0.07, "HSE06": -0.05, "PBEsol": -0.08}, {"member": "Ti", "note": "3d5/2 of surface Zr bonded to 6 O, and to N of the species; its sort is unchecked against measurements", "r²SCAN": -0.11, "HSE06": -0.1, "PBEsol": -0.11}, {"member": "Zr", "note": "3d5/2 of surface Zr bonded to 6 O, and to N of the species; its sort is unchecked against measurements", "r²SCAN": -0.09, "HSE06": -0.07, "PBEsol": -0.09}], "agreement": {"margin": 0.1, "all methods": {"on_each_member's_sign": {"agree": 0, "disagree": 0, "too_close_to_tell": 3}, "on_each_pair's_order": {"agree": 0, "disagree": 0, "too_close_to_tell": 3}}, "HSE06 against r²SCAN": {"on_each_member's_sign": {"agree": 0, "disagree": 0, "too_close_to_tell": 3}, "on_each_pair's_order": {"agree": 0, "disagree": 0, "too_close_to_tell": 3}, "mean_difference": 0.0167, "mean_absolute_difference_as_percent_of_the_mean_size": null, "mean_absolute_difference_in_changes_between_members_as_percent_of_their_mean_size": null}, "PBEsol against r²SCAN": {"on_each_member's_sign": {"agree": 1, "disagree": 0, "too_close_to_tell": 2}, "on_each_pair's_order": {"agree": 0, "disagree": 0, "too_close_to_tell": 3}, "mean_difference": -0.00333, "mean_absolute_difference_as_percent_of_the_mean_size": null, "mean_absolute_difference_in_changes_between_members_as_percent_of_their_mean_size": null}}}]}